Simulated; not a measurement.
{"property": "migration barrier of a dopant or an impurity", "host": "HfSiO4", "host_structure": "zircon-type", "guest": "As", "defect": "interstitial As", "charge": 3, "unpaired_electrons": 0, "choice_of_charge": "A rough first look in r²SCAN tried the charges +5, +3, +1 and −1. This one was taken as the lowest of those over part of the gap. It needn't be the stable one at a given Fermi level.", "definition": "The highest point of the lowest path that was found on which the guest can travel without end in at least one direction, counted from the defect's lowest form (a form is a relaxed local minimum), at a fixed charge and spin. As for diffusion in equilibrium, the path needn't pass through that form, though a guest that starts there has to get out of it first. The guest may take a host atom's site while that atom stays beside it (within 3.3 Å for the lowest form, unless the path has a lower one, and about 4.7 Å on the way, or 0.3 Å more in the larger cell). It leaves out the energy to form the defect, and any trapping at others.", "method": "Plane-wave PAW DFT in our DFT code, on the host's r²SCAN lattice, with the supercell fixed and all atoms free. Forms were relaxed from many starts and joined by climbing-image elastic bands, in r²SCAN at 420 eV, in 96 sites with one mean-value k-point. The search then went on from its low forms and hops in 324 sites with the Γ point. In all it took 134 relaxations and 123 bands in r²SCAN. r²SCAN's barrier is from single points on the deciding structures, at 520 eV with one mean-value k-point. HSE06's adds to each of those the change from r²SCAN to HSE06 in the 96-site cell, where both relaxed the forms and the bands. HSE06 had no search of its own. The barrier has no spin polarisation. Single points at 420 eV, with the searches' k-points, then tested the lowest form and the highest saddle against r²SCAN's triplet and, if that lay under 2.5 eV above, against a start with opposite spins. Warnings about magnetism can come from those. A charged cell has a uniform background, and no correction, which would nearly cancel in a barrier. There is no zero-point, thermal, spin–orbit or added dispersion term.", "known_errors": "Against measured barriers of interstitials, r²SCAN missed 13 in covalent semiconductors, mostly silicon, by 0.11 eV on average (at worst 0.75 too low); 5 of H, Li and He in TiO₂, SnO₂ and In₂O₃ by 0.42 eV on average (at worst 1.15 too low); and 10 loosely measured ones, most in nitrides, by 0.43 eV on average (at worst 1.15 too low). HSE06 did about as well. None was of a halogen or in HfO₂, ZrO₂ or Al₂O₃, and a measured barrier can include trapping or be along a harder direction. The search can miss a lower form or path. A second one, with other random starts and twice the effort, moved 3 of 97 barriers by over 0.1 eV. VASP, on the same structures, came within 0.02 eV of 18 r²SCAN barriers of closed-shell defects in hosts with a gap, on average, and 0.11 at worst.", "migration_barrier_eV": {"r2SCAN": 1.43, "HSE06": 1.42}, "r2SCAN_barrier_is_for_travel": "in all three dimensions, to within about 0.05 eV", "directions": {"about": "These are r²SCAN's as relaxed, and those by extent count from form A. Directions and planes are in the conventional cell, and stand for their equivalents, which together may span more dimensions than one path does. All but the lowest had a lighter search, and so are upper bounds.", "r2SCAN_barriers_by_extent_of_travel_eV": {"along [0 0 1]": 1.43, "in all three dimensions": 1.47}}, "path": {"about": "Structures and energies here are r²SCAN's as relaxed, before the final single points, and energies count from form A. A letter stands for all of a form's copies by symmetry, and a hop may be taken either way. Up to five of the lowest forms are listed, with those on the path. Other atoms than those named may lie well off their sites.", "forms": {"A": {"r2SCAN_energy_eV": 0.0, "is": "As 0.7 Å from a site of Hf, with a displaced Hf atom 2.6 Å from it. Nearest to the guest are 2 O at 1.75 Å and 2 O at 2.01 Å."}, "B": {"r2SCAN_energy_eV": 0.27, "is": "As between the sites, with a displaced Si atom 3.3 Å from it. Nearest to the guest are 2 O at 1.73 to 1.74 Å and 1 O at 2.10 Å."}, "C": {"r2SCAN_energy_eV": 0.33, "is": "As between the sites, with a displaced Si atom 3.0 Å from it. Nearest to the guest are 2 O at 1.71 to 1.72 Å and 1 O at 2.10 Å."}, "D": {"r2SCAN_energy_eV": 0.91, "is": "As between the sites. Nearest to the guest are 4 O at 1.88 to 2.02 Å."}, "E": {"r2SCAN_energy_eV": 0.91, "is": "As between the sites. Nearest to the guest are 3 O at 1.71 to 1.99 Å."}, "F": {"r2SCAN_energy_eV": 0.93, "is": "As between the sites. Nearest to the guest are 3 O at 1.72 to 1.98 Å."}, "G": {"r2SCAN_energy_eV": 1.01, "is": "As between the sites. Nearest to the guest are 3 O at 1.72 to 1.92 Å."}, "H": {"r2SCAN_energy_eV": 1.21, "is": "As between the sites. Nearest to the guest are 3 O at 1.71 to 1.97 Å."}}, "hops": [{"hop": 1, "between": ["B", "C"], "largest_moves": "As by 0.8 Å", "r2SCAN_energies_along_it_eV": [0.27, 0.32, 0.36, 0.35, 0.33]}, {"hop": 2, "between": ["B", "H"], "largest_moves": "O by 0.8 Å, Si by 0.8 Å, O by 0.7 Å and As by 0.6 Å", "r2SCAN_energies_along_it_eV": [0.27, 0.6, 0.95, 1.19, 1.24, 1.21]}, {"hop": 3, "between": ["G", "H"], "largest_moves": "O by 0.8 Å, O by 0.7 Å, O by 0.7 Å and As by 0.5 Å", "r2SCAN_energies_along_it_eV": [1.01, 1.26, 1.35, 1.26, 1.21]}, {"hop": 4, "between": ["D", "G"], "largest_moves": "Si by 0.9 Å", "r2SCAN_energies_along_it_eV": [0.91, 1.17, 1.43, 1.31, 1.01], "is_the_highest": true}, {"hop": 5, "between": ["B", "B"], "largest_moves": "O by 0.7 Å, O by 0.7 Å and As by 0.6 Å", "r2SCAN_energies_along_it_eV": [0.27, 0.42, 0.6, 0.42, 0.27]}], "a_sequence_of_hops_that_repeats": [1, 2, 3, 4, 4, 3, 2, 5, 1], "at_the_highest_saddle": "Nearest to the guest are 4 O at 1.84 to 2.09 Å.", "r2SCAN_top_of_the_lowest_path_found_that_passes_through_A_as_relaxed_eV": 2.5}, "r2SCAN_as_relaxed_by_sites_in_the_supercell_eV": {"96": 1.36, "324": 1.43, "96, for the larger cell's form and saddle": 1.42}, "structures": {"about": "The cells are the host's r²SCAN ones. The atoms are those within 4.5 Å of the guest, in Å from it, as r²SCAN relaxed them. The saddle needn't lie beside the lowest form.", "space_group": "I4_1/amd (141)", "conventional_cell_ang": [[6.582, 0.0, 0.0], [0.0, 6.582, 0.0], [0.0, 0.0, 5.971]], "supercell_ang": [[-9.872, 9.872, 8.957], [9.872, -9.872, 8.957], [9.872, 9.872, -8.957]], "lowest_form": ["As 0.00 0.00 0.00", "O 1.67 -0.33 -0.38", "O -0.33 1.67 0.38", "O -0.33 0.68 -1.86", "O 0.68 -0.33 1.86", "Hf -1.84 -1.84 0.01", "O -0.74 -1.83 -1.88", "O -1.83 -0.74 1.88", "O -0.18 -2.80 0.49", "O -2.80 -0.19 -0.49", "Si -0.55 -0.57 -2.93", "Si -0.57 -0.54 2.93", "Si 2.88 -0.47 -1.53", "Si -0.47 2.88 1.53", "Hf 2.87 -0.49 1.56", "Hf -0.49 2.87 -1.56", "O 1.58 2.80 -1.09", "O 2.80 1.58 1.09", "O 0.72 2.82 2.59", "O 2.82 0.73 -2.59", "O 2.76 -2.55 1.06", "O -2.55 2.76 -1.06", "Si 2.80 2.80 0.00", "O 4.02 -0.52 -0.40", "O -0.52 4.02 0.40", "O 0.68 -0.61 -4.00", "O -0.61 0.68 4.00", "O 2.76 -1.72 -2.53", "O -1.72 2.76 2.53", "Hf -0.35 -4.00 -1.57", "Hf -4.00 -0.35 1.57", "O -3.84 1.63 1.11", "O 1.63 -3.84 -1.11", "Si -0.40 -4.03 1.54", "Si -4.03 -0.40 -1.54", "O -1.76 -0.45 -3.99", "O -0.45 -1.76 3.99", "O 2.81 0.71 3.41", "O 0.71 2.81 -3.41"], "highest_saddle": ["As 0.00 0.00 0.00", "O 1.14 0.13 1.44", "O 0.44 1.78 -0.21", "O 1.26 -0.52 -1.31", "O 0.14 -2.05 0.36", "O -2.12 0.21 1.28", "O -2.20 -0.67 -1.11", "Si 1.45 -2.06 -0.65", "Si 1.74 1.67 1.00", "Hf -2.18 1.52 -0.70", "O -0.75 1.40 -2.48", "Hf -2.15 -1.95 0.83", "Hf 1.43 1.61 -2.21", "O 2.77 1.60 -0.21", "O 2.59 -2.03 0.44", "O -0.77 -1.83 2.67", "Hf 1.35 -1.97 2.36", "Si -2.03 1.45 2.32", "O -1.99 2.63 1.21", "Si -2.02 -1.88 -2.18", "O 1.15 2.74 2.01", "O -0.78 1.41 3.37", "O -0.74 -1.82 -3.18", "O 1.38 -3.05 -1.87", "O -2.01 -3.08 -1.09", "O -1.99 3.53 -1.10", "O 1.32 0.22 -3.99", "O 1.36 3.60 -1.80", "O 3.00 1.36 2.70", "Si -1.93 1.43 -3.63", "Hf 1.21 1.55 3.89", "O 1.30 -0.60 4.12", "O -3.19 1.48 -2.59", "O -4.13 1.46 -0.27", "Hf 1.30 -1.92 -3.79"]}, "warnings_in_any_run_including_those_set_aside": {"cutoff_below_recommended": "The cutoff of 420 eV is below the recommended 500 eV.", "changed_orbitals": "An atom's p, d or f electrons moved to other orbitals or atoms between two SCF runs.", "neb_end_point": "The last end point is at least 0.043 eV higher than another geometry on the same side of the energy maximum, so the barrier from this end point is underestimated."}, "run_times": ["a first look at one charge, with several r²SCAN relaxations side by side, in our DFT code (97 atoms): 349 s on 16 vCPUs (AMD EPYC).", "a stretch of the search, which is many r²SCAN relaxations and elastic bands, in our DFT code, 5 runs (97 to 325 atoms): 1,923 to 6,577 s each on 16 vCPUs (AMD EPYC).", "r²SCAN single point, in our DFT code, 2 runs (97 atoms): 21 to 24 s each on 16 vCPUs (AMD EPYC).", "r²SCAN single point, at the higher cutoff and on the finer mesh, in our DFT code, 5 runs (325 atoms): 145 to 178 s each on 16 vCPUs (AMD EPYC).", "relaxations in r²SCAN and then in HSE06, in our DFT code (97 atoms): 91 s on 16 vCPUs (AMD EPYC).", "elastic bands in r²SCAN and then in HSE06, with their ends' relaxations, in our DFT code, 4 runs (97 atoms): 399 to 933 s each on 16 vCPUs (AMD EPYC, Intel Xeon).", "HSE06 single point, in our DFT code (97 atoms): 67 s on 16 vCPUs (AMD EPYC).", "r²SCAN single points that test a closed shell against spin-polarised states, in our DFT code, 3 runs (97 to 325 atoms): 59 to 423 s each on 16 vCPUs (AMD EPYC)."]}